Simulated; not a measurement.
{"formula": "Na2SrV4O12", "space_group": "P4/nbm", "property": "refractive index and optical absorption", "method": {"name": "r²SCAN by independent particles, moved to HSE06's gap, without excitons, local fields, phonons or spin–orbit coupling", "program": "dft", "known_error": "In our tests on 54 crystals with direct gaps over 1.2 eV, it missed the refractive index measured below the gap by 3% on average, while Abbe numbers were about a quarter too high, and absorption near the edge was often only half the measured."}, "notes": ["The onsets share the error of HSE06's gap. In our tests on 35 oxides of early transition metals to which it gave over 4 eV, HSE06's gap was always wider than the measured one, mostly an edge of absorption, by 1.0 eV on average.", "The remaining notes are on the crystal's structure and ground state.", "In a chromate or an alkali metal's vanadate, the gap in r²SCAN can be too wide, as four were by 15 to 23% in our tests."], "values": {"refractive_index_at_long_wavelengths": 1.92, "electronic_permittivity": 3.68, "refractive_index_at_589_nm": 1.97, "refractive_index_at_589_nm_by_polarisation": {"across c": 1.97, "along c": 1.98}, "birefringence_at_long_wavelengths": 0.017, "birefringence_at_589_nm": 0.01, "abbe_number": 23, "onset_of_direct_absorption_at_1_per_μm_eV": 4.63, "onset_above_band_gap_eV": 0.06, "onset_of_direct_absorption_at_10_per_μm_eV": 4.83, "direct_absorption_at_589_nm_per_μm": 0, "efficiency_of_an_ideal_solar_cell_0.5_μm_thick_by_direct_absorption_percent": 0.0}, "structure": {"origin_choice": 2, "cell": {"a": 10.561, "c": 4.97}, "sites": [["Na", "4e", 0, 0, 0], ["Sr", "2a", 0.25, 0.25, 0], ["V", "8l", 0.5332, 0.25, 0.5], ["O", "8m", 0.1326, 0.8674, 0.3451], ["O", "16n", 0.0529, 0.1818, 0.2651]], "relaxed_in": "r²SCAN", "starting_structure": "a measured one from the Crystallography Open Database"}, "ground_state": {"method": "r²SCAN", "program": "dft", "energy_above_hull_meV_per_atom": 0, "magnetic_order": "none"}, "notes_on_the_results": {"notes": ["Every transition is moved up by 1.19 eV, which makes the least direct gap 4.58 eV, as in HSE06. That is also its band gap.", "The transition across r²SCAN's least direct gap, at Γ, is forbidden or nearly so: its Kane energy 2|p|²/m is under 0.01 eV. The first transition at that point whose mean Kane energy is 1 eV or more lies 0.77 eV higher.", "The polarisations' onsets lie close together: their spread, from where one reaches 1 per μm to where all do, is 0.01 eV.", "Up to 12 eV, the mean ε₂, smoothed by 0.1 eV, has 5 peaks, of which the lowest in energy and the most prominent are 5.1 at 5.5 eV, 4.5 at 6.8 eV, 5.4 at 8.6 eV and 3.5 at 10.0 eV."]}, "run_times": {"this_property": ["HSE06 single point with band energies (38 atoms, 12 k-points, bands at 5 k-points): 63 s on 16 vCPUs (AMD EPYC).", "r²SCAN single point with independent-particle optics, 2 runs (38 atoms, 32 k-points): 55 s (1 k-point for the optics, 111 empty bands) and 20 min (167 empty bands, k·p interpolation between the k-points) on 4 vCPUs (AMD EPYC).", "Together these used 99 vCPU-minutes."]}}